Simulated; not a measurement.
{"formula": "V2OF5", "space_group": "P1", "property": "band gap and magnetic moments under pressure", "method": {"name": "r²SCAN+U (U = 1 eV on V), from cells of slightly less and more volume with the shape and atoms relaxed, at 0 K", "program": "dft", "known_error": "In our tests of r²SCAN on nine mostly stiff crystals without moments, the gap's dE/d ln V was on average 1.0 eV from the measured one and its dE/dP 7 meV per GPa, though a soft crystal's error per GPa can be many times that, and those tests say nothing of a magnet's slopes."}, "notes": ["The remaining notes are on the crystal's structure and ground state.", "In our tests on five chlorides and bromides, the gap in r²SCAN with a U was up to 1.5 eV too narrow. We have tested no fluoride, whose gap may be several eV too narrow.", "r²SCAN+U can choose the wrong magnetic order, or give one to a crystal that really has none."], "caution": "Some of these results are doubtful; see the notes after them.", "values": {"gap_slope_with_pressure_meV_per_GPa": -73.9, "gap_slope_with_log_volume_eV": 1.67, "least_direct_gap_slope_with_log_volume_eV": null, "log_moment_slope_with_log_volume": 0.1, "hydrostatic_bulk_modulus_GPa": 22.6}, "structure": {"cell": {"a": 5.074, "b": 5.117, "c": 5.288, "alpha": 90.78, "beta": 118.18, "gamma": 119.25}, "sites": [["V", "1a", 0, 0, 0], ["V", "1a", 0.0074, 0.4849, 0.4764], ["O", "1a", 0.0715, 0.3343, 0.2515], ["F", "1a", 0.1135, 0.2533, 0.7576], ["F", "1a", 0.4945, 0.1392, 0.2604], ["F", "1a", 0.4975, 0.8523, 0.7411], ["F", "1a", 0.8842, 0.7421, 0.2429], ["F", "1a", 0.9048, 0.6435, 0.7401]], "relaxed_in": "r²SCAN+U (U = 1 eV on V)", "starting_structure": "a calculated one from the Materials Project"}, "ground_state": {"method": "r²SCAN+U", "program": "dft", "energy_above_hull_meV_per_atom": 2, "band_gap_eV": 1.34, "magnetic_order": "ferromagnetic"}, "notes_on_the_results": {"notes": ["With 2% less and more volume (steps of 0.02 in ln V), and the shape and atoms relaxed, in the same magnetic order, the pressure changes by +0.48 and −0.42 GPa, which is a bulk modulus of 22.6 GPa. Each 1% of volume changes a by 0.53%, b by 0.51% and c by 0.14%, and the angles too.", "The r²SCAN+U gap changes by −36 meV when squeezed and by +31 meV when stretched, so dE/d ln V is 1.67 eV and dE/dP is −73.9 meV per GPa.", "The least direct gap changes by −1 meV when squeezed and by +10 meV when stretched. Those make no single slope. The squeezed side alone gives a dE/d ln V of 0.03 eV and the stretched side 0.49, and neither counts as a result.", "The integral of the spin density's size, which is 0.44 μB per atom, changes by −0.22% when squeezed and by +0.19% when stretched, so d ln m/d ln V is 0.10. The net moment doesn't change."]}, "run_times": {"this_property": ["r²SCAN+U relaxation in a fixed cell, 9 runs (8 atoms, 392 k-points, spin-polarised): from 24 s (1 step) to 1.9 min (6 steps) on 16 vCPUs (AMD EPYC), summing to 12 min.", "r²SCAN+U single point with band energies, 3 runs (8 atoms, 392 k-points, spin-polarised): from 20 s (bands at 115 k-points) to 37 s (bands at 116 k-points) on 16 vCPUs (AMD EPYC), summing to 83 s.", "Together these used 3.6 vCPU-hours."]}}